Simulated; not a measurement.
{"formula": "InPS4", "space_group": "I-4", "property": "point defect", "of": {"defect": "interstitial H"}, "method": {"name": "HSE06 supercell at one k-point, with the atoms held where r²SCAN left them after a search in PBEsol, and corrected for its size", "program": "VASP 6.6.1, with our DFT code for the band gap and the permittivities, and pydefect 0.10.1 for the correction", "known_error": "This sort of defect wasn't checked systematically, but donors' levels deeper than 0.1 eV were 0.3 eV from measured ones on average, and anion vacancies' 0.5 eV."}, "notes": ["Charges from +1 to −1 were calculated, in a supercell of 48 atoms whose images lie 11.5 Å apart. There, at one mean-value k-point, away from Γ, VASP relaxed ten defect structures with PBEsol, and then, with r²SCAN, the best at each charge that the defect held. A relaxation stops, often at its first step in the second functional, once it is predicted to gain under 4 meV more in the first or 8 meV in the second, and that gain is counted. One that runs out of steps may have up to 50 meV left. The size correction (after Kumagai and Oba) uses a static permittivity of 7.6 to 10.1 by axis.", "Only its likeliest places were calculated, so a lower one may have been missed. Only the nearest neighbours are listed, so longer bonds may be left out.", "The remaining notes are on the crystal's structure and ground state.", "The gap in r²SCAN is typically 20 to 30% too narrow, by our tests."], "caution": "Some of these results are doubtful; see the notes after them.", "values": {"host_band_gap_eV": 3.5, "stable_charges": [1, -1], "transition_levels": [{"charges": "+1/-1", "above_valence_band_eV": 2.11, "below_conduction_band_eV": 1.39}]}, "structure": {"cell": {"a": 5.757, "c": 9.043}, "sites": [["In", "2a", 0, 0, 0], ["P", "2c", 0, 0.5, 0.25], ["S", "8g", 0.1953, 0.2688, 0.3693]], "relaxed_in": "r²SCAN", "starting_structure": "a measured one from the Crystallography Open Database"}, "ground_state": {"method": "r²SCAN", "program": "our DFT code", "energy_above_hull_meV_per_atom": 0, "magnetic_order": "none"}, "notes_on_the_results": {"notes": ["VASP then ran HSE06 on three of the defect's structures and on the perfect cell, with the atoms held. Those are the states that were stable in r²SCAN or might become so, and the hybrid hasn't tested any other charge. The valence-band top is the perfect cell's highest level, moved by r²SCAN's step from its k-point to the true top, and the gap of 3.5 eV is HSE06's by our DFT code.", "As the Fermi level rises through the gap, the defect's charge goes from +1 to −1. (+1/−1) lies 2.11 eV above the valence-band top and 1.39 eV below the conduction-band bottom. It takes more than one electron at once (negative U), and there the charge 0 lies 0.32 eV higher.", "Counting from the valence-band top, the study from r²SCAN's energies, in the same gap, has (+1/−1) at 2.06 eV.", "At a charge of +1, it has 1 S at 1.34 Å. At a charge of −1, it has 1 S at 1.35 Å, and one S atom has moved 0.9 Å towards it.", "HSE06 often makes so wide a gap too narrow, by a few tenths of an eV or, in the widest, by over 2 eV, so levels may lie further from one edge or both than is given, and one just inside the true gap may be missed.", "The remaining notes are on the crystal's structure and ground state.", "Learned potentials relaxed some other structures of this formula and put them higher, and DFT didn't calculate them, so one may still be lower."]}, "run_times": {"this_property": ["Our DFT code, r²SCAN single point (6 atoms, 4×4×4 k-mesh): 6 s on 4 vCPUs (AMD EPYC).", "Our DFT code, HSE06 single point with band energies (6 atoms, 4×4×4 k-mesh, bands at 1 k-point): 15 s on 16 vCPUs (AMD EPYC).", "Our DFT code, r²SCAN single point with band energies (6 atoms, 5×5×5 k-mesh, bands at 4 k-points): 7 s on 4 vCPUs (AMD EPYC).", "Our DFT code, r²SCAN DFPT Γ-point phonons, permittivity and Born charges with their ground state (6 atoms, 5×5×5 k-mesh, further k-points of its own for the field's response): 17 s on 16 vCPUs (AMD EPYC).", "pydefect, finite-size charge corrections, 12 runs: 2 to 3 s each on 4 vCPUs (AMD EPYC), summing to 27 s.", "Its runs, timed or not, include those on the perfect crystal, and the semilocal search for the defect's structures."]}}